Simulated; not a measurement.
{"formula": "BaO", "space_group": "Fm-3m", "property": "the elastic constants, and the bulk, shear and Young's moduli", "method": {"name": "small strains, starting from the crystal as relaxed in LDA", "program": "our DFT code", "run_in": "LDA", "as_run": ["Our DFT code strained the relaxed crystal, in LDA."], "in_general": "The cell is strained slightly along each independent direction, its atoms are relaxed, and the elastic constants are read from the stresses, in the ground state's own method and magnetic order. The moduli are Hill's means for a dense polycrystal at 0 K. They say how a perfect crystal gives at first, and nothing of when it yields or breaks. Our DFT code, VASP or ABINIT gives the forces and stresses, and our own scripts fit the constants to them. Outside our DFT code they also relax the atoms, and they correct VASP's stress for its cutoff."}, "notes": ["Our DFT code strained the relaxed crystal, in LDA."], "structure": {"cell": {"a": 5.434}, "sites": [["Ba", "4a", 0, 0, 0], ["O", "4b", 0.5, 0.5, 0.5]], "relaxed_in": "LDA", "starting_structure": "a measured one from the Crystallography Open Database"}, "values": {"bulk_modulus_in_GPa": 86, "shear_modulus_in_GPa": 40, "Young's_modulus_in_GPa": 103}, "notes_on_the_results": {"notes": ["Elastic constants in GPa (atoms relaxed under strains of about 1%): C₁₁ = 153, C₁₂ = 52.5, C₄₄ = 33.9.", "A polycrystal, by Hill's mean: bulk modulus 86.0 GPa, shear modulus 39.7 GPa, Young's modulus 103 GPa, Poisson's ratio 0.30."]}, "run_times": {"this_calculation": ["Our DFT code, LDA relaxation in a fixed cell for the elastic constants, 2 runs (2 atoms, 432 k-points, 1 step): 1 s each on 4 vCPUs (Intel Xeon)."]}}